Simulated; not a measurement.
{"formula": "Ti3Te4", "space_group": "C2/m", "property": "a calculation that gave no result", "of": {"calculation": "the vibrations' shifts with pressure"}, "method": {"name": "the vibrations' shifts with pressure, for the crystal as relaxed in r²SCAN+rVV10", "program": "dft"}, "notes": ["The remaining notes are on the crystal's structure and ground state.", "r²SCAN+rVV10 can give a metal moments that are too large, or that the real one lacks, and can choose the wrong order."], "structure": {"cell": {"a": 14.501, "b": 3.855, "c": 6.981, "beta": 117.95}, "sites": [["Ti", "2a", 0, 0, 0], ["Ti", "4i", 0.2505, 0, 0.298], ["Te", "4i", 0.1091, 0, 0.4516], ["Te", "4i", 0.3635, 0, 0.0312]], "relaxed_in": "r²SCAN+rVV10", "starting_structure": "a calculated one from the Materials Project"}, "ground_state": {"method": "r²SCAN+rVV10", "program": "dft", "energy_above_hull_meV_per_atom": 0, "magnetic_order": "ferrimagnetic"}, "notes_on_the_results": {"notes": ["The force constants of the relaxed, squeezed and stretched cells couldn't all be had. The electrons, or their response, did not reach self-consistency."]}, "run_times": {"this_calculation": ["r²SCAN+rVV10 relaxation in a fixed cell, 9 runs (7 atoms, 512 k-points, spin-polarised): from 36 s (4 steps) to 80 s (5 steps) on 16 vCPUs (AMD EPYC), summing to 6.9 min.", "r²SCAN+rVV10 finite-difference Γ-point phonons with their ground state, 2 runs (7 atoms, 512 k-points, spin-polarised): 18 to 22 min each on 16 vCPUs (AMD EPYC).", "r²SCAN+rVV10 finite-difference Γ-point phonons with their ground state, with its SCF unconverged, 2 runs (7 atoms, 512 k-points, spin-polarised): 14 to 26 min each on 16 vCPUs (AMD EPYC).", "Together these used 23 vCPU-hours."]}}